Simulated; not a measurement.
{"material": "amorphous Ti₅₈Nb₂₃Bi₁₄Si₅ oxide", "family": "optical oxide films and glasses", "design": {"base": "Ti", "second": "Nb", "second_percent": 23, "third": "Si", "third_percent": 5, "fourth": "Bi", "fourth_percent": 14}, "nominal_atomic_percent": {"Bi": 4.6, "Nb": 7.55, "O": 67.16, "Si": 1.64, "Ti": 19.05}, "method": "One cell of this glass, which learned potentials quenched from the melt and DFT then relaxed. One cell's values scatter about the glass's. Springs kept the hot anions from pairing. So fast a quench leaves more disorder than a real glass has, and the composition may really crystallise or unmix. VASP then calculated the cells in r²SCAN+rVV10 at one k-point, without spin. A cell counts as relaxed if no force is over 0.15 eV/Å. A learned potential proposes how the ions follow a strain or a field, and directions in which it slides are pinned. That can leave one cell's modulus a fifth too high. The moduli are Voigt's averages, an upper bound. Neighbours are counted within 1.32 times the cation's usual distance to its three nearest anions, and their means are over the cations. The mean bond length averages each kind of bond's median. The formation energy is from the elements' crystals and molecules, whose runs had their own cutoff and k-meshes, with no correction. The electrons' responses are plain r²SCAN's. The spectrum is of independent electrons on a finer mesh, with the empty bands raised by HSE06's shift. Tauc's line is fitted where α is 30,000 to 200,000 per cm, and no gap is given where it ends well below the cells' lowest transitions. The index is at 633 nm, from ε∞ in a finite field, with that spectrum's dispersion.", "check_against_measurements": {"summary": "Against measurements on dense films and bulk glasses of oxides and oxynitrides, this method's mean error, and its root-mean-square error in a change, were: density 1% low and 5% (45 cases); Young's modulus 18% low and 21% (29 cases); index 1% high and 3% (34 cases); dielectric constant κ 3% low and 37% (76 cases); Tauc gap 13% low and 23% (31 cases, and 1 with no value). Over amorphous materials of all sorts, they were 1% high and 2% for 50 bond lengths, and 1% high and 13% for 53 coordination numbers. No formation energy or thermal conductivity was compared.", "properties": {"density": {"bar": "met", "least_change_taken_as_resolved": "12%"}, "Young's modulus": {"bar": "missed, with an error in a change of 21% (23% among films), against a bar of 11% and 64% for predicting no change", "least_change_taken_as_resolved": "26%"}, "refractive index": {"bar": "missed, with an error in a change of 4.1% among films, against a bar of 3.5% and 19% for predicting no change", "least_change_taken_as_resolved": "7%"}, "dielectric constant κ": {"bar": "missed, with an error in a change of 37% (45% among films), against a bar of 15% and 90% for predicting no change", "least_change_taken_as_resolved": "57%"}, "Tauc gap": {"bar": "missed, with an error in a change of 23%, against a bar of 9% and 39% for predicting no change", "least_change_taken_as_resolved": "26%"}, "mean bond length": {"bar": "missed, with an error in a change of 2.7% among films, against a bar of 2% and 22% for predicting no change", "least_change_taken_as_resolved": "4%"}, "mean coordination number": {"bar": "missed, with an error in a change of 13% (15% among films), against a bar of 10% and 69% for predicting no change", "least_change_taken_as_resolved": "17%"}}}, "atoms_in_the_cell": {"Bi": 4, "Nb": 8, "O": 68, "Si": 2, "Ti": 19}, "density_g_per_cm3": 4.877, "youngs_modulus_gpa": 80.388, "mean_coordination": 5.485, "mean_bond_length_angstrom": 1.987, "formation_energy_ev_per_atom": -2.978, "bulk_modulus_gpa": 57.763, "shear_modulus_gpa": 31.698, "failures": [], "structure_from_the_learned_potential": {"cubic_cell_side_angstrom": 10.73, "positions_angstrom": {"Bi": [[3.724, 8.709, 2.119], [2.836, 6.015, 5.91], [10.162, 4.695, 2.313], [5.486, 3.897, 8.447]], "Nb": [[1.623, 10.661, 5.022], [5.225, 7.377, 9.59], [7.842, 7.838, 1.335], [9.124, 0.628, 6.919], [6.472, 5.873, 5.653], [7.127, 0.135, 0.537], [9.845, 0.909, 1.865], [6.304, 0.743, 3.737]], "O": [[3.154, 10.488, 1.104], [4.935, 5.401, 6.535], [7.566, 7.959, 3.138], [8.271, 5.751, 1.222], [2.081, 1.086, 3.623], [9.117, 3.459, 8.665], [6.101, 7.756, 5.272], [1.864, 9.033, 4.109], [9.314, 2.362, 6.22], [3.05, 4.119, 4.567], [5.256, 3.576, 10.689], [6.643, 7.409, 8.239], [10.689, 10.254, 2.746], [2.345, 4.761, 10.33], [2.991, 10.109, 6.244], [2.003, 7.954, 8.689], [2.149, 5.359, 2.019], [6.146, 4.788, 4.15], [8.302, 6.813, 5.746], [9.987, 4.026, 0.1], [3.64, 7.37, 0.232], [8.731, 1.427, 0.115], [0.598, 7.39, 6.456], [2.32, 1.817, 6.038], [7.073, 3.582, 1.971], [5.84, 1.02, 10.156], [10.071, 2.457, 2.752], [0.381, 6.495, 3.773], [10.686, 0.036, 5.804], [7.312, 1.173, 7.528], [0.819, 9.666, 10.677], [8.446, 9.37, 6.834], [3.696, 6.592, 4.008], [7.964, 0.533, 2.345], [4.869, 1.671, 4.661], [4.935, 9.928, 3.961], [5.667, 0.952, 1.885], [8.796, 9.561, 0.642], [5.631, 9.933, 6.824], [3.153, 1.916, 10.402], [9.932, 0.857, 8.49], [6.354, 9.236, 1.071], [7.261, 2.345, 4.229], [9.742, 8.46, 4.496], [9.496, 5.916, 8.203], [7.294, 9.868, 9.306], [3.769, 7.865, 6.699], [4.519, 9.144, 9.091], [8.671, 4.647, 3.841], [7.423, 4.543, 6.676], [3.818, 2.944, 2.409], [7.477, 10.393, 4.737], [8.55, 7.367, 10.115], [1.092, 2.775, 8.83], [3.269, 3.605, 8.069], [4.551, 1.438, 7.857], [6.27, 6.914, 0.363], [5.024, 5.426, 1.846], [10.092, 8.547, 8.712], [1.376, 5.364, 8.03], [0.412, 6.699, 10.351], [1.693, 7.906, 1.774], [0.509, 1.452, 0.475], [7.2, 4.849, 9.761], [4.585, 5.799, 9.028], [9.857, 7.722, 1.72], [2.257, 0.11, 8.702], [10.435, 4.871, 5.895]], "Si": [[7.338, 3.795, 3.55], [1.972, 4.16, 8.908]], "Ti": [[0.417, 6.967, 8.238], [2.763, 1.734, 7.78], [10.303, 8.451, 10.623], [8.136, 8.475, 8.475], [8.919, 5.349, 9.892], [5.973, 0.305, 8.277], [6.435, 4.892, 0.851], [3.032, 9.155, 7.993], [4.493, 2.144, 0.793], [2.107, 6.364, 0.479], [4.756, 9.064, 5.605], [10.07, 2.382, 9.833], [9.186, 4.06, 6.919], [3.655, 5.048, 2.964], [10.158, 6.586, 5.311], [1.988, 0.384, 10.629], [3.299, 2.355, 4.194], [0.384, 8.303, 3.022], [8.02, 8.604, 4.941]]}}, "structure_relaxed_by_dft": {"cubic_cell_side_angstrom": 10.734, "positions_angstrom": {"Bi": [[3.578, 8.857, 2.184], [2.871, 5.953, 6.01], [10.092, 4.751, 2.316], [5.511, 3.899, 8.427]], "Nb": [[1.632, 10.731, 5.064], [5.213, 7.39, 9.649], [7.826, 7.839, 1.355], [9.108, 0.557, 6.918], [6.523, 5.823, 5.629], [7.142, 0.123, 0.515], [9.844, 0.933, 1.852], [6.311, 0.686, 3.712]], "O": [[3.176, 10.701, 1.106], [4.992, 5.394, 6.561], [7.547, 7.919, 3.173], [8.269, 5.725, 1.251], [1.991, 1.152, 3.626], [9.219, 3.54, 8.573], [6.123, 7.716, 5.338], [1.915, 9.129, 3.973], [9.307, 2.265, 6.104], [3.097, 4.116, 4.537], [5.278, 3.524, 10.679], [6.656, 7.428, 8.327], [10.645, 10.273, 2.751], [2.352, 4.779, 10.356], [2.982, 9.995, 6.203], [2.028, 7.977, 8.784], [2.186, 5.446, 2.054], [6.085, 4.731, 4.144], [8.33, 6.782, 5.735], [9.958, 4.038, 0.083], [3.653, 7.409, 0.273], [8.722, 1.43, 0.089], [0.664, 7.421, 6.481], [2.291, 1.72, 6.096], [7.09, 3.555, 1.963], [5.818, 0.98, 10.136], [10.018, 2.482, 2.739], [0.411, 6.518, 3.809], [10.703, 10.702, 5.837], [7.312, 1.135, 7.513], [0.808, 9.773, 10.69], [8.469, 9.323, 6.857], [3.727, 6.662, 4.073], [7.966, 0.516, 2.339], [4.808, 1.584, 4.571], [4.97, 9.843, 3.943], [5.693, 0.938, 1.857], [8.809, 9.552, 0.665], [5.598, 9.918, 6.791], [3.162, 1.946, 10.235], [9.923, 0.878, 8.473], [6.356, 9.222, 1.061], [7.206, 2.301, 4.236], [9.751, 8.461, 4.516], [9.469, 6.106, 8.216], [7.327, 9.875, 9.307], [3.797, 7.803, 6.786], [4.544, 9.187, 9.101], [8.62, 4.609, 3.911], [7.428, 4.494, 6.679], [3.806, 2.905, 2.302], [7.509, 10.371, 4.752], [8.582, 7.377, 10.186], [1.095, 2.796, 8.842], [3.264, 3.656, 8.039], [4.578, 1.449, 7.834], [6.291, 6.879, 0.388], [5.039, 5.387, 1.849], [10.132, 8.61, 8.812], [1.363, 5.402, 8.066], [0.393, 6.686, 10.364], [1.574, 7.971, 1.672], [0.499, 1.535, 0.456], [7.237, 4.834, 9.748], [4.599, 5.801, 9.085], [9.824, 7.7, 1.782], [2.254, 0.109, 8.671], [10.47, 4.871, 5.913]], "Si": [[7.298, 3.75, 3.553], [1.976, 4.185, 8.927]], "Ti": [[0.411, 7.024, 8.278], [2.787, 1.752, 7.828], [10.369, 8.453, 10.725], [8.178, 8.444, 8.527], [8.94, 5.398, 9.871], [5.957, 0.262, 8.263], [6.432, 4.852, 0.836], [3.041, 9.15, 8.016], [4.476, 2.052, 0.703], [2.128, 6.398, 0.491], [4.731, 8.992, 5.603], [10.067, 2.417, 9.811], [9.194, 3.935, 6.781], [3.686, 5.154, 3.019], [10.213, 6.606, 5.359], [1.957, 0.461, 10.596], [3.318, 2.374, 4.011], [0.356, 8.338, 3.067], [8.002, 8.571, 4.95]]}}, "run_times": ["melt and quench on the learned potential PET-MAD-S 1.6 (with VASP's single points, to correct its pressure), 6 runs (97 to 101 atoms): 4,281 to 7,435 s each on 4 vCPUs (AMD EPYC, Intel Xeon).", "r²SCAN+rVV10 relaxation in VASP, 6 runs (97 to 101 atoms): 313 to 6,609 s each on 16 vCPUs (AMD EPYC, Intel Xeon).", "r²SCAN response to a field in VASP, 4 runs (98 to 101 atoms): 1,434 to 3,297 s each on 16 vCPUs (AMD EPYC, Intel Xeon).", "r²SCAN response to a field in VASP (again, by damped steps, as the Born charges had missed their sum rule), 3 runs (100 to 101 atoms): 1,854 to 2,518 s each on 16 vCPUs (Intel Xeon).", "r²SCAN+rVV10 force constants in VASP, 4 runs (98 to 101 atoms): 707 to 1,946 s each on 16 vCPUs (AMD EPYC, Intel Xeon).", "r²SCAN+rVV10 elastic constants in VASP, 6 runs (97 to 101 atoms): 971 to 3,673 s each on 16 vCPUs (AMD EPYC, Intel Xeon).", "HSE06 levels in VASP, 4 runs (98 to 101 atoms): 234 to 375 s each on 16 vCPUs (AMD EPYC, Intel Xeon).", "r²SCAN optical spectrum in VASP, 4 runs (98 to 101 atoms): 526 to 1,104 s each on 16 vCPUs (AMD EPYC, Intel Xeon)."]}